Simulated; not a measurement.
{"title": "H* + Cl* → HCl(g), at the two atoms of one dimer (Si–H and Ge–Cl) on Si(001)-2×1", "sort": "recombinative desorption", "process": "epitaxy on Si from the vapour, or its doping, pretreatment or contamination", "equation": "H* + Cl* → HCl(g)", "surface": "Si(001)-2×1: rows of dimers, eight to a cell. It is clean but for the reacting site. The site is the two atoms of one dimer (Si and Ge), of which the first bears H and the second Cl. In the equation, * marks a group on the surface.", "series": [{"series": "recombinative desorption, as the reaction changes (crystal: Si; face: (001)-2×1; cover of the other sites: none; site: the two atoms of one dimer; site's atoms: Si and Ge)", "what_changes": "the reaction", "here": "H* + Cl* → HCl(g), at the two atoms of one dimer (Si–H and Ge–Cl)"}, {"series": "recombinative desorption, as the cover of the other sites changes (reaction: H* + Cl* → HCl(g); crystal: Si; face: (001)-2×1; at the two atoms of one dimer (Si–H and Ge–Cl))", "what_changes": "the cover of the other sites", "here": "none"}, {"series": "recombinative desorption, as the site changes (reaction: H* + Cl* → HCl(g); crystal: Si; face: (001)-2×1; cover of the other sites: none; site's atoms: Si and Ge)", "what_changes": "the site", "here": "at the two atoms of one dimer (Si–H and Ge–Cl)"}], "method": {"slab": "The slab has 7 atomic layers, and was built at the bulk's r²SCAN+rVV10 lattice constants. Its lowest two layers are held, as is the underside's ending of H. The top's reconstruction and cover were chosen, and weren't tested against others. For this record DFT relaxed all but the 64 held atoms of the slab's 146 (GeSi₁₁₁H₃₃Cl), in a periodic cell of 15.37 by 15.37 Å at 90° (2.36 nm²) that is 25 Å high.", "dft": "Plane-wave PAW DFT in our DFT code, with a cutoff of 510 eV (around which the plane waves fade out), the single k-point (0.25, 0.25), Gaussian smearing of 0.02 eV and a dipole correction. Each gas is one molecule in a box, at the same cutoff. Structures were converged on r²SCAN+rVV10's own forces, to 0.03 eV/Å unless a doubt says otherwise, by our optimiser, in which a learned potential only chooses the next point. Each energy is then a single point with a search for lower electronic states, magnetic ones included. The values in HSE06-D3(BJ), rev-vdW-DF2 and RPBE are such single points on r²SCAN+rVV10's structures, and not those methods' own minima or saddles. RPBE has no dispersion term, so can put a state that dispersion binds, as it does a large adsorbed molecule, far too high.", "search": "Paths were searched with the potential PET-MAD (PET-MAD-S 1.6, learned from r²SCAN without spin), with D3(BJ) added. From 3 choices of reacting atoms it relaxed 160 poses with the bonds half made, tried to climb from 4 of them to saddles, and drove the bonds from 20 other starts, and found 16 paths, repeats included. One of the lowest paths was then tried in DFT. A lower path, or another reaction altogether, may exist.", "zero_point_terms": "They are harmonic, from the vibrations of 8 atoms at and around the reacting bonds, with all the others held. Each is for r²SCAN+rVV10's own states, and needn't suit a method whose value is between others."}, "known_errors": ["This sort of step missed our check against measurements. Against 6 measured barriers to the desorption of H₂ from Si, Ge and diamond, and of HCl and HBr from Ge, with zero-point terms added and the lowest of our mechanisms for each, r²SCAN+rVV10 was off by 0.33 eV on average (15% of their mean size), and too high in 4. On the same structures the error was 0.34 eV (15%) in HSE06-D3(BJ), 0.43 eV (19%) in rev-vdW-DF2, 0.49 eV (21%) in RPBE. Of 8 differences over 0.3 eV between those cases, r²SCAN+rVV10 had the right sign in 8, and was off by 0.63 eV (39%) on average. Most of the references rest on desorption peaks with an assumed prefactor, and are uncertain by about 15%. The largest misses, on diamond, are each for one mechanism. ", "In 94 random steps of this kind, a second search with two to four times the tries found a path more than 0.1 eV lower, or one with no barrier, in 6, where barriers averaged 1.0 eV. Six slower ones hadn't ended, and neither search can find a mechanism that wasn't among its routes.", "On our structures, mostly of non-metals, VASP's single points repeated 133 of r²SCAN+rVV10's barriers to 0.008 eV on average (1% of their mean size), and 159 reaction energies to 0.012 eV (1%). A finer k-mesh moved such values by under 0.01 eV on average (under 1%), and by 0.17 eV at most.", "Energies are electronic ones, extrapolated to no smearing, with no zero-point, thermal or entropy terms and no spin–orbit coupling. They hold for this slab and coverage, and the slab's size wasn't varied for this case."], "reacting_bonds": {"site_and_mechanism": "the two groups join and leave", "bonds_to_form": ["H145–Cl146"], "bonds_to_break": ["Si11–H145"], "pairs_that_the_search_drew_together": ["Si11–Cl146"], "bonds_free_to_break_or_stay": ["Ge12–Cl146"]}, "outcome": "No saddle was found. The atoms were dragged into the product's bonding, and fell out of it when they were let go. So as far as it was followed, the step needs only the rise to the products apart. The rest of the way to the gas wasn't calculated.", "values": [{"quantity": "rise with no saddle", "definition": "The energy of the products apart less that of the surface before the step. r²SCAN+rVV10 found no saddle on the way. The other methods didn't test for one.", "eV": {"r²SCAN+rVV10": 2.31, "HSE06-D3(BJ)": 2.25, "rev-vdW-DF2": 2.02, "RPBE": 1.68}, "agreement": "The slab's 3 methods with dispersion span 0.29 eV, or 13% of r²SCAN+rVV10's value.", "zero_point_term_to_add_eV": {"r²SCAN+rVV10": -0.08}}, {"quantity": "reaction energy", "definition": "The energy of the products apart less that of the surface before the step. It's negative where the step releases energy. The surface after is the lowest of 3 relaxed forms.", "eV": {"r²SCAN+rVV10": 2.31, "HSE06-D3(BJ)": 2.25, "rev-vdW-DF2": 2.02, "RPBE": 1.68}, "agreement": "The slab's 3 methods with dispersion agree on the sign, and span 0.29 eV, or 13% of r²SCAN+rVV10's value. RPBE, without dispersion, has the same sign as r²SCAN+rVV10.", "zero_point_term_to_add_eV": {"r²SCAN+rVV10": -0.08}}], "notes": ["HSE06-D3(BJ)'s values are less sure, since the program warned of the surface before the step and the surface after the step (dispersion reference change)."], "states": {"about": "All of these are r²SCAN+rVV10's, unless a key names another method. An atom's number is its place in the cell, and a bonded neighbour is any atom within about 1.3 times the sum of the covalent radii, which at a saddle can be a mere contact. Energies count from the surface before the step, with any arriving gas far away. Stiff vibrations are the harmonic ones above 1300 cm⁻¹, of the atoms around the reacting bonds alone. Bader's charges are left out where their basins were doubtful, and on a slab with covalent bonds between like atoms, where their signs can mislead. Löwdin's are on another scale, and are too positive by the electrons that their orbitals miss, as their mean shows. A slab's gap and edges are those of the whole thin slab at its k-points, surface states and underside included, so they aren't the material's own. Those points omit Γ, so they can overstate even the slab's gap, and serve only to compare states. Where a molecule has no bound empty level, its LUMO is a state of its box. The dipole is the whole cell's, and is positive where its positive end is on top.", "in_order": [{"state": "the surface before the step", "is": "a minimum", "energy_eV": 0.0, "lengths_Å": {"H145–Cl146": 3.81, "Si11–H145": 1.49, "Si11–Cl146": 3.78, "Ge12–Cl146": 2.19}, "stiff_vibrations_per_cm": [2182], "bonded_neighbours_Å": {"Si11": "H145 1.49, Si23 2.35, Si27 2.35, Ge12 2.45", "Ge12": "Cl146 2.19, Si24 2.40, Si28 2.40, Si11 2.45", "H145": "Si11 1.49", "Cl146": "Ge12 2.19"}, "loewdin_charges_e": {"Si11": 0.19, "Ge12": 0.25, "H145": -0.03, "Cl146": -0.26, "mean of all atoms": 0.04}, "gap_eV": {"r²SCAN+rVV10": 0.64, "HSE06-D3(BJ)": 1.02}, "band_edges_from_the_vacuum_eV": {"r²SCAN+rVV10": {"highest_filled": -5.46, "lowest_empty": -4.82}, "HSE06-D3(BJ)": {"highest_filled": -5.64, "lowest_empty": -4.61}}, "dipole_e_Å": -0.47}, {"state": "the path's start", "is": "a minimum", "energy_eV": 0.0, "lengths_Å": {"H145–Cl146": 3.81, "Si11–H145": 1.49, "Si11–Cl146": 3.78, "Ge12–Cl146": 2.19}}, {"state": "the path's end", "is": "no minimum, but the point to which the atoms were dragged", "energy_eV": 2.29, "lengths_Å": {"H145–Cl146": 1.28, "Si11–H145": 3.26, "Si11–Cl146": 4.2, "Ge12–Cl146": 4.11}}, {"state": "the surface after the step", "is": "a minimum", "bonded_neighbours_Å": {"Si11": "Si27 2.33, Si23 2.33, Ge12 2.45", "Ge12": "Si11 2.45, Si24 2.47, Si28 2.47"}, "loewdin_charges_e": {"Si11": 0.27, "Ge12": -0.16, "mean of all atoms": 0.04}, "gap_eV": {"r²SCAN+rVV10": 0.59, "HSE06-D3(BJ)": 0.97}, "band_edges_from_the_vacuum_eV": {"r²SCAN+rVV10": {"highest_filled": -5.33, "lowest_empty": -4.74}, "HSE06-D3(BJ)": {"highest_filled": -5.49, "lowest_empty": -4.53}}, "dipole_e_Å": -0.3}, {"state": "the leaving gas", "is": "a molecule of HCl", "lengths_Å": {"H145–Cl146": 1.28}, "stiff_vibrations_per_cm": [2970], "bonded_neighbours_Å": {"H145": "Cl146 1.28", "Cl146": "H145 1.28"}, "loewdin_charges_e": {"H145": 0.28, "Cl146": -0.19, "mean of all atoms": 0.05}, "homo_lumo_gap_eV": {"r²SCAN+rVV10": 7.77, "HSE06-D3(BJ)": 8.29}}]}, "structures": {"about": "Positions in Å of the reacting groups and the atoms that hold them, with the vacuum along +z. The slab is periodic in its plane, so two bonded atoms may be printed a cell apart. The minima and saddles are r²SCAN+rVV10's.", "the path's start": "Si11 8.42 7.69 15.02; Ge12 10.88 7.69 14.94; Si23 7.79 5.80 13.76; Si24 11.43 5.66 13.78; Si27 7.79 9.57 13.76; Si28 11.43 9.72 13.78; H145 7.89 7.69 16.41; Cl146 11.65 7.69 16.99", "the surface after the step": "Si11 8.65 7.69 14.56; Ge12 10.95 7.69 15.41; Si23 7.78 5.67 13.80; Si24 11.44 5.87 13.81; Si27 7.78 9.70 13.80; Si28 11.44 9.51 13.81"}, "run_times": ["relaxations with the learned potential PET-MAD and D3(BJ) (146 atoms): 46 s on 8 vCPUs (Intel Xeon).", "r²SCAN+rVV10 relaxation in our DFT code, with the learned potential PET-MAD choosing the steps, 7 runs (144 to 146 atoms): 54 to 121 s each on 16 vCPUs (AMD EPYC, Intel Xeon).", "r²SCAN+rVV10 single point in our DFT code, with a search for lower electronic states, 10 runs (144 to 146 atoms): 108 to 264 s each on 16 vCPUs (AMD EPYC).", "search for the step's paths with the learned potential PET-MAD and D3(BJ) (146 atoms): 3,559 s on 16 vCPUs (AMD EPYC).", "r²SCAN+rVV10 search for saddles and their ends in our DFT code, with the learned potential PET-MAD choosing the steps (146 atoms): 3,440 s on 16 vCPUs (AMD EPYC).", "r²SCAN+rVV10 relaxation of a molecule in our DFT code, with the learned potential PET-MAD choosing the steps (2 atoms): 14 s on 8 vCPUs (AMD EPYC).", "r²SCAN+rVV10 single point of a molecule in our DFT code, with a search for lower electronic states (2 atoms): 25 s on 8 vCPUs (AMD EPYC).", "rev-vdW-DF2 single point of a molecule in our DFT code, with a search for lower electronic states (2 atoms): 17 s on 8 vCPUs (AMD EPYC).", "RPBE single point of a molecule in our DFT code, with a search for lower electronic states (2 atoms): 8 s on 8 vCPUs (AMD EPYC).", "HSE06-D3(BJ) single point of a molecule in our DFT code, with a search for lower electronic states (2 atoms): 14 s on 8 vCPUs (AMD EPYC).", "rev-vdW-DF2 single point in our DFT code, with a search for lower electronic states, 2 runs (144 to 146 atoms): 87 to 89 s each on 16 vCPUs (AMD EPYC).", "RPBE single point in our DFT code, with a search for lower electronic states, 2 runs (144 to 146 atoms): 58 to 66 s each on 16 vCPUs (AMD EPYC).", "HSE06-D3(BJ) single point in our DFT code, with a search for lower electronic states, 2 runs (144 to 146 atoms): 19 to 22 s each on one H200.", "r²SCAN+rVV10 force constants by finite differences in our DFT code, 2 runs (144 to 146 atoms): 362 to 496 s each on 16 vCPUs (AMD EPYC).", "r²SCAN+rVV10 force constants by finite differences in our DFT code (2 atoms): 37 s on 8 vCPUs (AMD EPYC)."]}